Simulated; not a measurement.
{"formula": "AgCu2NbSe4", "space_group": "P-42m", "property": "point defect", "of": {"defect": "Sr on Ag's site"}, "method": {"name": "HSE06 supercell at one k-point, with the atoms held where r²SCAN+rVV10 left them after a search in PBEsol, and corrected for its size", "program": "VASP 6.6.1, with our DFT code for the band gap and the permittivities, and pydefect 0.10.1 for the correction"}, "notes": ["Charges from +1 to −1 were calculated, in a supercell of 48 atoms whose images lie 10.0 Å apart. There, at one mean-value k-point, away from Γ, VASP relaxed 14 defect structures with PBEsol, and then, with r²SCAN+rVV10, the best at each charge that the defect held. A relaxation stops, often at its first step in the second functional, once it is predicted to gain under 4 meV more in the first or 8 meV in the second, and that gain is counted. One that runs out of steps may have up to 50 meV left. The size correction (after Kumagai and Oba) uses a static permittivity of 6.4 to 7.2 by axis.", "The remaining notes are on the crystal's structure and ground state.", "r²SCAN+rVV10 puts Cu's and Ag's filled d levels too high, so such a compound's gap is typically 0.6 to 1.1 eV too narrow, and can close."], "caution": "Some of these results are doubtful; see the notes after them.", "structure": {"cell": {"a": 5.649, "c": 6.034}, "sites": [["Ag", "1a", 0, 0, 0], ["Cu", "2f", 0.5, 0, 0.5], ["Nb", "1c", 0, 0, 0.5], ["Se", "4n", 0.2566, 0.2566, 0.274]], "relaxed_in": "r²SCAN+rVV10", "starting_structure": "a calculated one, made by putting other elements into a structure from the Materials Project or the Crystallography Open Database and relaxing it with the learned potential PET-OMat"}, "values": {"host_band_gap_eV": 2.02, "stable_charges": [1, 0], "transition_levels": [{"charges": "+1/0", "above_valence_band_eV": 1.64, "below_conduction_band_eV": 0.38}]}, "ground_state": {"method": "r²SCAN+rVV10", "program": "our DFT code", "energy_above_hull_meV_per_atom": 0, "magnetic_order": "none"}, "notes_on_the_results": {"notes": ["VASP then ran HSE06 on four of the defect's structures and on the perfect cell, with the atoms held. Those are the states that were stable in r²SCAN or might become so, and the hybrid hasn't tested any other charge. The valence-band top is the perfect cell's highest level, moved by r²SCAN's step from its k-point to the true top, and the gap of 2.0 eV is HSE06's by our DFT code.", "As the Fermi level rises through the gap, the defect's charge goes from +1 to 0. (+1/0) lies 1.64 eV above the valence-band top and 0.38 eV below the conduction-band bottom. No negative state was found to be stable in the gap (though the crossing (0/−1) lies only 0.34 eV inside the conduction band).", "Counting from the valence-band top, the study from r²SCAN+rVV10's energies, in the same gap, has (+1/0) at 1.60 eV.", "At a charge of +1, it has 5 Se at 2.82 to 3.11 Å, 2 Cu at 3.36 Å and 1 Nb at 3.37 Å, where Ag had 4 Se at 2.63 Å and 2 Nb at 3.02 Å (of which 1 Nb is now 4.08 Å away and 1 Se is now 4.06 Å away), and lies 2.0 Å off the site, and one Se atom has moved 0.7 Å away from the defect's site. At a charge of 0, with one unpaired electron and 72% of the atoms' spin on one Nb, it has 5 Se at 2.83 to 3.17 Å, 1 Nb at 3.29 Å and 2 Cu at 3.36 Å, where Ag had 4 Se at 2.63 Å and 2 Nb at 3.02 Å (of which 1 Nb is now 4.05 Å away and 1 Se is now 4.01 Å away), and lies 1.9 Å off the site, and one Se atom has moved 0.7 Å away from the defect's site.", "At a charge of +1 it has moved so far that it is really an interstitial beside a vacancy. Only the nearest neighbours are listed, so longer bonds may be left out."], "on_the_method": {"known_error": "Twenty donors' levels were 0.13 eV from measured ones on average, but the eight deeper than 0.1 eV were 0.3 off and the worst 1.2."}}, "run_times": {"this_property": ["Our DFT code, r²SCAN single point, 2 runs (8 atoms): 7 s (48 k-points) and 19 s (192 k-points) on 4 vCPUs (AMD EPYC).", "Our DFT code, r²SCAN single point with band energies, 2 runs (8 atoms, 48 k-points): 14 s (bands at 20 k-points) and 38 s (bands at 41 k-points) on 4 vCPUs.", "Our DFT code, HSE06 single point with band energies (8 atoms, 5×5×5 k-mesh, bands at 7 k-points): 2.3 min on 16 vCPUs (Intel Xeon).", "Our DFT code, r²SCAN single point with band energies (8 atoms, 5×5×5 k-mesh, bands at 4 k-points): 8 s on 4 vCPUs (AMD EPYC).", "Our DFT code, r²SCAN DFPT Γ-point phonons, permittivity and Born charges with their ground state (8 atoms, 5×5×5 k-mesh, further k-points of its own for the field's response): 36 s on 16 vCPUs (Intel Xeon).", "pydefect, finite-size charge corrections, 17 runs: 2 to 4 s each on 4 vCPUs (AMD EPYC), summing to 40 s.", "Its runs, timed or not, include those on the perfect crystal, and the semilocal search for the defect's structures."]}}